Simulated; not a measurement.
{"material": "amorphous Ge₄₄As₈Se₃₁Te₁₇", "nominal_atomic_percent": {"As": 8.0, "Ge": 44.0, "Se": 31.0, "Te": 17.0}, "how_its_cells_were_made": "A learned potential (a NEP) cooled 6 melts of about 100 atoms (starting temperature 1200 K) at 0.7 K/ps, under 0.3 GPa, and another, PET-MAD, annealed them. VASP, in r²SCAN+rVV10 without spin, then relaxed each glass's atoms and volume at 0 K. The melts were cooled under a load, which was chosen to bring six trial glasses near their measured densities. So fast a quench leaves more disorder than a real glass has, and the composition may really crystallise or unmix.", "cell": "Number 3 of 6. One cell's values scatter about the glass's.", "atoms_in_the_cell": {"As": 8, "Ge": 44, "Se": 31, "Te": 17}, "structure": {"method": "A learned potential's quench, last relaxed in r²SCAN+rVV10 by our DFT code.", "cubic_cell_side_angstrom": 13.944, "positions_angstrom": {"As": [[1.31, 6.5, 10.66], [10.39, 6.6, 7.6], [12.7, 5.59, 4.89], [1.95, 6.14, 6.66], [13.29, 8.25, 13.86], [10.04, 11.03, 8.19], [11.35, 12.53, 6.74], [8.8, 9.83, 6.35]], "Ge": [[8.5, 12.86, 8.78], [4.26, 10.55, 3.19], [3.2, 9.47, 8.76], [2.71, 6.35, 12.72], [1.91, 1.26, 6.29], [13.26, 7.83, 11.4], [12.57, 0.12, 8.44], [1.8, 10.17, 2.8], [13.59, 10.9, 9.23], [10.59, 4.94, 9.51], [9.6, 8.88, 3.12], [7.11, 9.76, 0.44], [7.68, 2.43, 11.53], [6.11, 6.14, 7.18], [3.33, 3.82, 12.84], [0.75, 13.56, 2.13], [1.24, 9.73, 0.45], [9.21, 5.34, 3.76], [1.14, 8.36, 5.93], [8.19, 7.68, 7.53], [10.68, 9.46, 13.37], [11.72, 2.63, 8.74], [3.56, 12.26, 13.3], [13.55, 11.26, 6.71], [13.52, 3.4, 4.0], [5.02, 1.26, 1.63], [5.9, 3.87, 13.16], [1.63, 1.07, 11.81], [10.5, 4.88, 5.84], [8.27, 2.38, 8.06], [8.26, 3.76, 2.03], [2.75, 1.16, 2.84], [9.63, 13.1, 13.57], [8.21, 1.28, 2.32], [0.53, 4.16, 10.24], [12.35, 0.63, 1.82], [5.69, 10.08, 8.83], [4.48, 3.6, 4.93], [8.22, 6.39, 12.07], [3.33, 8.68, 13.61], [9.74, 11.99, 1.78], [5.33, 0.07, 7.82], [12.27, 4.55, 13.37], [2.89, 7.01, 8.73]], "Se": [[12.85, 8.88, 6.4], [1.65, 2.52, 13.92], [8.2, 4.73, 10.1], [3.29, 3.05, 7.01], [7.83, 10.87, 2.69], [12.08, 2.97, 2.12], [11.73, 0.37, 13.46], [11.44, 6.27, 11.68], [8.97, 8.02, 0.74], [12.03, 9.17, 9.96], [4.07, 0.22, 12.06], [9.26, 11.24, 12.22], [4.87, 5.81, 9.23], [2.71, 3.07, 10.53], [6.32, 0.79, 3.67], [7.77, 0.14, 6.81], [1.7, 10.33, 10.42], [11.6, 10.59, 1.51], [1.25, 7.99, 3.58], [5.83, 4.03, 1.74], [4.59, 12.37, 1.49], [10.63, 2.57, 6.39], [4.49, 10.28, 12.25], [13.64, 1.38, 5.25], [5.85, 6.22, 12.64], [3.29, 13.9, 4.87], [12.92, 2.89, 11.48], [2.6, 10.21, 6.57], [0.31, 11.82, 3.7], [12.69, 12.74, 10.48], [13.74, 4.02, 8.02]], "Te": [[6.12, 12.42, 9.95], [7.06, 3.95, 6.05], [7.61, 8.68, 9.96], [4.2, 6.48, 5.31], [11.48, 6.37, 2.7], [9.27, 4.11, 13.59], [10.31, 13.89, 3.51], [7.42, 0.46, 13.84], [1.36, 13.91, 8.42], [2.04, 3.72, 3.23], [0.73, 6.09, 0.52], [5.79, 2.18, 9.46], [7.56, 7.29, 4.12], [6.24, 10.43, 6.28], [9.65, 0.67, 10.3], [0.86, 12.22, 13.58], [4.95, 8.3, 1.74]]}}, "density": {"method": "The volume that VASP's r²SCAN+rVV10 gave after the learned potential's quench.", "known_error": "It was about 4% under the measured density in 32 chalcogenide glasses and films.", "g_per_cm3": 5.15}, "thermal_conductivity": {"method": "Calculated by the harmonic theory of Allen and Feldman, in r²SCAN+rVV10 without spin, by our plane-wave PAW DFT code. That relaxed the cell's atoms again at its volume, to 0.003 eV/Å, and found its force constants by perturbation theory, at 300 eV and Γ. They were interpolated to 4×4×4 wavevectors. The long-ranged forces of the Born charges are left out in this cell, where the filled and empty levels at that k-point, which may be a defect's, lie within 0.5 eV, and the levels there are smeared by 0.05 eV. A mode's diffusivity sums its couplings to the others by the heat flux, and we gave that sum's delta function a Gaussian's standard deviation of 0.39 meV, which is four spacings of the lower half of the modes. The modes have Bose–Einstein statistics, and the structure is frozen at every temperature. Anharmonicity, the long free paths of sound waves, any electrons' heat and a film's interfaces are left out.", "known_error": "It usually reads low, and it failed its check on changes. For about 35 chalcogenide glasses and films at room temperature, it gave a median of about 0.75 of the measured value, and 0.6 to 1.15 for eight in ten. Most bulk selenides read about 0.7, as did Ge₂Sb₂Te₅, the best-measured film, while one laboratory's films and two Te-rich glasses mostly read high. It followed the changes among bulk Ge–Ga–Se glasses, but among like tellurides it did worse than assuming none. Other temperatures are unchecked, and many such glasses soften or crystallise below 600 K.", "at_300_k_w_per_m_k": 0.194, "along_x_y_and_z_at_300_k_w_per_m_k": [0.212, 0.207, 0.163], "by_temperature_w_per_m_k": {"100 K": 0.175, "150 K": 0.186, "200 K": 0.191, "250 K": 0.193, "300 K": 0.194, "400 K": 0.196, "500 K": 0.196, "600 K": 0.197}}, "run_times": ["r²SCAN+rVV10 relaxation, perturbation theory and Allen–Feldman sums in our DFT code (100 atoms): 792 s on 16 vCPUs (AMD EPYC)."]}